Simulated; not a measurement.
{"material": "amorphous SiO₂/largely crystalline HfO₂ with an oxide layer of 50% Ho and 50% Lu", "family": "dipole layers between amorphous silica and largely crystalline hafnia", "design": {"dopant": "Lu", "codopant": "Ho", "share": 50}, "added_cations_1e14_per_cm2": {"Ho": 3.63, "Lu": 3.63}, "method": "Learned potentials made this structure. NEP89 quenched the two films, and PET-MAD relaxed them, and then, with every mass set to 25 u, melted the middle of the stack at 5000 K, held it at 3200 K for 4.5 ps, cooled it to 1400 K in 9 ps and then to 100 K, and relaxed it. r²SCAN in our DFT code at 500 eV (PAW, Γ point, dipole correction) then relaxed it for up to 12 steps, towards 0.12 eV/Å. Atoms tagged 0 stayed where the potentials put them, and those tagged 2 moved as one body. The undoped stacks' and crystalline oxides' values were calculated beforehand in our DFT code, with the same PAW files. A threshold shift is the vacuum step of a blank, which is the same stack with a layer of HfO₂, less this stack's. The learned potential is poor for open 4f shells, so it melted Y in place of Ho, and only the DFT relaxation tells the two apart. There Ho is trivalent, with its 4f electrons held in the core, so their levels are left out of the gap.", "check_against_measurements": "This method missed its check: for six elements, differences between mean shifts were 0.32 V off, where 0.25 was allowed and predicting no change gives 0.44. That supports a large change's direction, and not its size. The other quantities are unchecked. No measured shift was compared for Ho. No measured shift was compared for Lu.", "limits": "There is no silicon channel, gate metal or fixed charge, and the layer was put at the interface by hand. The potentials have no explicit long-range electrostatics. PET-MAD's energies favour large dipoles more than r²SCAN's do, so it probably exaggerates differences between layers. The slab's free faces can set its gap. The melt's height is fixed by an assumed volume for each oxide, which the added thickness mostly repeats.", "note": "This is one small glass. Its step scatters from glass to glass by 0.6 to 1.2 V, depending on the layer, so only the mean of many is a prediction. A state's shares are as our DFT code divides it among the atoms, and another division would give other shares.", "caution": "Some of these results are doubtful; see the notes after them.", "zero_of_the_shifts": "The blank only adds HfO₂ to HfO₂, which should shift nothing, yet its vacuum step lies 0.26 ± 0.05 V from that of the stack with no layer, for an unknown cause. So the zero of these shifts is unsure by about that much, and those from the blank were mostly more negative than the measured ones. This layer's mean shift is negative from the blank and positive from the stack with no layer, so the calculation doesn't show which way it moves a threshold.", "threshold_shift_of_all_cells_V": {"mean": -0.219, "standard_error": 0.072, "cells": 128, "mean_from_the_stack_with_no_layer": 0.046}, "r2SCAN": {"vacuum_step_hafnia_less_silica_eV": -2.971, "slab_gap_eV": 3.255, "highest_filled_state_shares": {"O": 0.92, "Si": 0.02, "Hf": 0.0, "Lu": 0.06, "Ho": 0.0}, "lowest_empty_state_shares": {"O": 0.4, "Si": 0.0, "Hf": 0.6, "Lu": 0.0, "Ho": 0.0}, "threshold_shift_V": 1.076, "largest_force_left_eV_per_angstrom": 0.087, "dopants": {"Ho": {"effective_coordination_number": 4.92, "oxygen_bond_angstrom": 2.251, "share_of_its_oxygens_on_Si": 0.53, "share_of_its_oxygens_on_Hf": 0.58}, "Lu": {"effective_coordination_number": 4.57, "oxygen_bond_angstrom": 2.139, "share_of_its_oxygens_on_Si": 0.8, "share_of_its_oxygens_on_Hf": 0.3}}, "Si_O_Si_bridges": 37, "oxygens_on_one_Si": 22, "O_O_bonds": 0}, "structure_from_the_learned_potentials": {"cell_angstrom": [10.5, 10.5, 29.0], "elements": "O O O O Si Si O Si Si Si Si O O Si O O O O Si O O O Si O O O Si Si O Si Si Si Si O O O O Si O O O Si O Si O O O O Si O O O O O O Si Si O Si O O O O O Si O O O O Si O O Hf O O O O O O O O O O O O O O Hf O Hf O Hf O O Hf O O O O O Hf Hf O Hf O O O O O Hf O Hf Hf Hf O Hf O Hf O Hf O O O O O O Hf Hf Hf O Hf O O O Hf Hf Hf O O O O Hf Hf O O O O O Lu Lu O O O O Lu Ho O Lu Ho O O Ho O Ho", "tags": "11100110101111110100100100100100010101110111101110000011010011101010010111211112112221122211221212112121222222211222121212121112221211212112111211111111111111111111", "positions_angstrom": [[1.397, 3.607, 10.802], [1.202, 4.569, 18.601], [6.26, 7.344, 18.38], [1.158, 9.436, 7.202], [10.282, 9.322, 8.008], [6.869, 5.873, 12.369], [4.175, 0.997, 15.198], [3.871, 9.848, 6.516], [0.186, 4.123, 14.282], [7.702, 5.45, 6.468], [3.73, 0.261, 9.412], [4.271, 6.996, 10.825], [0.95, 6.211, 10.631], [1.899, 8.968, 13.259], [0.49, 9.567, 19.511], [9.818, 2.773, 13.944], [6.388, 6.367, 6.269], [10.304, 0.903, 11.616], [8.786, 3.986, 8.861], [4.925, 8.612, 6.346], [10.267, 4.596, 8.955], [4.45, 1.598, 8.838], [5.206, 7.167, 7.029], [9.291, 8.904, 11.746], [5.641, 7.363, 8.594], [8.546, 9.056, 5.428], [4.071, 6.859, 12.409], [4.771, 2.083, 7.325], [7.656, 3.997, 5.733], [1.123, 4.841, 9.798], [1.164, 9.407, 5.59], [3.706, 4.853, 7.925], [9.131, 0.048, 5.831], [4.823, 4.953, 9.123], [3.899, 6.18, 6.989], [8.29, 3.526, 10.303], [9.299, 10.493, 7.461], [3.17, 4.803, 14.179], [6.229, 1.973, 14.05], [4.461, 4.03, 14.74], [9.624, 7.906, 7.548], [10.48, 9.895, 11.122], [3.291, 8.097, 13.107], [7.955, 8.561, 12.602], [4.84, 10.079, 10.399], [0.422, 7.996, 5.182], [2.427, 0.632, 10.24], [6.607, 5.918, 10.778], [5.364, 6.318, 9.805], [3.931, 3.467, 7.093], [6.352, 2.299, 7.192], [4.395, 0.877, 6.281], [0.125, 0.099, 5.125], [2.744, 9.601, 5.332], [7.036, 0.896, 11.451], [4.685, 1.484, 13.692], [9.46, 7.758, 5.912], [3.72, 2.239, 12.71], [7.792, 2.586, 6.539], [8.871, 6.288, 5.692], [10.497, 4.163, 15.916], [10.246, 5.374, 13.473], [1.269, 9.067, 11.736], [8.246, 1.367, 5.549], [5.892, 10.3, 11.58], [8.867, 2.793, 7.75], [6.612, 8.839, 11.79], [2.251, 5.004, 8.623], [7.91, 5.144, 8.073], [1.513, 5.955, 19.384], [3.472, 9.816, 8.104], [10.443, 9.52, 9.576], [4.351, 4.232, 19.627], [3.229, 0.232, 17.899], [1.423, 9.447, 23.872], [6.526, 5.422, 16.59], [8.705, 4.193, 18.356], [5.722, 8.855, 16.472], [6.148, 3.655, 18.853], [6.666, 5.949, 23.875], [5.713, 9.393, 19.754], [3.626, 7.689, 18.186], [1.738, 7.697, 22.056], [9.481, 9.452, 23.823], [9.477, 5.956, 23.83], [8.449, 9.477, 20.062], [0.579, 2.353, 20.108], [5.518, 0.7, 23.444], [4.268, 4.207, 21.862], [8.11, 5.953, 22.353], [5.133, 10.486, 13.046], [2.145, 9.045, 18.42], [4.268, 0.7, 21.857], [6.993, 4.202, 22.06], [7.101, 5.498, 18.607], [6.992, 0.701, 22.059], [8.048, 10.184, 16.592], [4.224, 5.959, 23.82], [3.84, 4.825, 17.821], [3.224, 5.515, 12.739], [5.522, 4.201, 23.447], [4.422, 0.535, 19.532], [6.992, 7.701, 22.062], [7.551, 2.315, 18.266], [1.741, 0.7, 22.055], [9.52, 0.701, 21.869], [9.48, 2.451, 23.824], [6.666, 9.451, 23.875], [1.738, 4.203, 22.05], [2.856, 9.449, 22.339], [4.225, 9.452, 23.812], [9.961, 0.765, 19.859], [2.257, 0.476, 15.828], [0.275, 0.699, 23.45], [9.519, 4.203, 21.87], [5.517, 7.7, 23.448], [1.504, 2.143, 16.581], [0.276, 4.2, 23.451], [6.166, 0.862, 18.374], [0.273, 7.698, 23.454], [3.2, 9.409, 20.203], [1.422, 5.946, 23.874], [8.846, 7.995, 17.847], [1.422, 2.453, 23.866], [5.588, 5.781, 20.089], [3.666, 2.374, 20.02], [7.071, 9.204, 18.086], [2.858, 5.951, 22.342], [8.108, 9.451, 22.351], [4.225, 2.452, 23.811], [10.011, 3.991, 19.866], [6.666, 2.451, 23.871], [2.956, 5.953, 20.158], [0.295, 5.91, 20.437], [8.11, 2.451, 22.35], [9.659, 7.779, 19.686], [2.857, 2.452, 22.337], [1.835, 3.807, 14.176], [8.408, 2.342, 20.208], [9.52, 7.698, 21.869], [9.47, 1.445, 18.013], [9.883, 2.13, 16.095], [4.767, 7.648, 19.831], [4.267, 7.699, 21.859], [1.031, 7.256, 18.556], [7.24, 4.462, 13.037], [2.184, 10.434, 13.83], [5.548, 6.567, 13.127], [1.874, 1.901, 11.741], [2.124, 4.177, 16.722], [8.32, 6.199, 20.117], [0.032, 0.452, 15.35], [2.875, 5.853, 15.413], [8.054, 9.151, 14.091], [10.486, 6.946, 12.22], [8.376, 2.419, 12.039], [7.822, 2.574, 16.256], [6.544, 3.896, 15.012], [6.438, 10.359, 15.159], [8.135, 6.918, 12.633], [1.495, 9.239, 16.549], [9.795, 9.003, 15.768], [0.698, 8.144, 14.001], [4.748, 6.736, 16.533]]}, "structure_after_r2SCAN": {"cell_angstrom": [10.5, 10.5, 29.0], "elements": "O O O O Si Si O Si Si Si Si O O Si O O O O Si O O O Si O O O Si Si O Si Si Si Si O O O O Si O O O Si O Si O O O O Si O O O O O O Si Si O Si O O O O O Si O O O O Si O O Hf O O O O O O O O O O O O O O Hf O Hf O Hf O O Hf O O O O O Hf Hf O Hf O O O O O Hf O Hf Hf Hf O Hf O Hf O Hf O O O O O O Hf Hf Hf O Hf O O O Hf Hf Hf O O O O Hf Hf O O O O O Lu Lu O O O O Lu Ho O Lu Ho O O Ho O Ho", "tags": "11100110101111110100100100100100010101110111101110000011010011101010010111211112112221122211221212112121222222211222121212121112221211212112111211111111111111111111", "positions_angstrom": [[1.388, 3.567, 10.774], [1.18, 4.056, 18.508], [6.164, 6.884, 18.275], [1.158, 9.436, 7.202], [10.282, 9.322, 8.008], [6.832, 5.782, 12.355], [4.124, 0.694, 15.257], [3.871, 9.848, 6.516], [0.151, 3.967, 14.2], [7.702, 5.45, 6.468], [3.73, 0.258, 9.397], [4.265, 6.951, 10.801], [1.035, 6.181, 10.664], [1.83, 8.79, 13.234], [0.42, 9.07, 19.423], [9.801, 2.601, 13.878], [6.388, 6.367, 6.269], [10.262, 0.845, 11.595], [8.786, 3.986, 8.861], [4.925, 8.612, 6.346], [10.247, 4.63, 9.002], [4.45, 1.598, 8.838], [5.206, 7.167, 7.029], [9.252, 8.849, 11.761], [5.641, 7.363, 8.594], [8.546, 9.056, 5.428], [4.037, 6.73, 12.363], [4.771, 2.083, 7.325], [7.656, 3.997, 5.733], [1.14, 4.826, 9.794], [1.164, 9.407, 5.59], [3.706, 4.853, 7.925], [9.131, 0.048, 5.831], [4.831, 4.931, 9.112], [3.899, 6.18, 6.989], [8.279, 3.482, 10.288], [9.299, 10.493, 7.461], [3.149, 4.672, 14.091], [6.103, 1.728, 14.109], [4.45, 3.956, 14.712], [9.624, 7.906, 7.548], [10.443, 9.824, 11.121], [3.201, 7.906, 13.088], [7.904, 8.484, 12.585], [4.822, 10.065, 10.393], [0.422, 7.996, 5.182], [2.412, 0.606, 10.216], [6.604, 5.87, 10.765], [5.372, 6.296, 9.783], [3.931, 3.467, 7.093], [6.352, 2.299, 7.192], [4.395, 0.877, 6.281], [0.125, 0.099, 5.125], [2.744, 9.601, 5.332], [7.017, 0.796, 11.523], [4.589, 1.191, 13.735], [9.46, 7.758, 5.912], [3.64, 2.018, 12.803], [7.792, 2.586, 6.539], [8.871, 6.288, 5.692], [10.473, 4.004, 15.833], [10.194, 5.186, 13.353], [1.235, 9.012, 11.724], [8.246, 1.367, 5.549], [5.868, 10.194, 11.58], [8.867, 2.793, 7.75], [6.601, 8.731, 11.708], [2.251, 5.004, 8.623], [7.91, 5.144, 8.073], [1.438, 5.457, 19.28], [3.472, 9.816, 8.104], [10.41, 9.477, 9.582], [4.314, 3.743, 19.48], [3.122, -0.207, 17.827], [1.348, 8.936, 23.74], [6.556, 5.079, 16.496], [8.641, 3.717, 18.269], [5.728, 8.493, 16.366], [6.099, 3.16, 18.698], [6.591, 5.438, 23.742], [5.623, 8.906, 19.679], [3.568, 7.264, 18.007], [1.663, 7.186, 21.923], [9.406, 8.941, 23.69], [9.402, 5.445, 23.697], [8.374, 8.994, 19.958], [0.539, 1.836, 20.106], [5.443, 0.188, 23.311], [4.193, 3.695, 21.73], [8.035, 5.441, 22.22], [5.093, 10.249, 13.053], [2.056, 8.56, 18.289], [4.193, 0.188, 21.724], [6.918, 3.69, 21.927], [7.037, 5.026, 18.491], [6.918, 0.189, 21.926], [7.994, 9.907, 16.703], [4.149, 5.448, 23.688], [3.841, 4.44, 17.709], [3.249, 5.337, 12.639], [5.447, 3.69, 23.314], [4.336, 0.054, 19.444], [6.917, 7.19, 21.929], [7.507, 1.807, 18.124], [1.666, 0.188, 21.922], [9.445, 0.19, 21.736], [9.405, 1.939, 23.691], [6.592, 8.94, 23.742], [1.663, 3.692, 21.917], [2.781, 8.937, 22.206], [4.15, 8.941, 23.679], [9.907, 0.284, 19.733], [2.195, 0.183, 15.856], [0.2, 0.188, 23.317], [9.444, 3.692, 21.737], [5.442, 7.189, 23.315], [1.496, 1.921, 16.455], [0.201, 3.688, 23.318], [6.057, 0.408, 18.306], [0.198, 7.187, 23.321], [3.113, 8.896, 20.078], [1.347, 5.434, 23.741], [8.766, 7.562, 17.741], [1.348, 1.942, 23.734], [5.517, 5.289, 19.977], [3.602, 1.893, 19.919], [6.994, 8.754, 18.042], [2.783, 5.439, 22.209], [8.033, 8.94, 22.218], [4.15, 1.94, 23.678], [9.98, 3.459, 19.74], [6.592, 1.939, 23.738], [2.888, 5.485, 20.033], [0.221, 5.394, 20.327], [8.035, 1.939, 22.217], [9.588, 7.295, 19.548], [2.782, 1.941, 22.204], [1.808, 3.674, 14.09], [8.337, 1.82, 20.081], [9.445, 7.186, 21.736], [9.542, 1.166, 17.928], [9.878, 1.934, 16.009], [4.668, 7.153, 19.688], [4.192, 7.188, 21.726], [0.97, 6.755, 18.44], [7.204, 4.347, 12.984], [2.143, 10.207, 13.887], [5.509, 6.462, 13.118], [1.832, 1.848, 11.711], [2.124, 3.945, 16.562], [8.239, 5.746, 19.993], [-0.075, 0.22, 15.309], [2.825, 5.714, 15.324], [7.962, 9.073, 14.082], [10.387, 6.825, 12.158], [8.41, 2.294, 11.94], [7.788, 2.186, 16.141], [6.535, 3.634, 14.904], [6.417, 10.198, 15.246], [8.085, 6.838, 12.661], [1.31, 8.939, 16.5], [9.702, 8.769, 15.696], [0.598, 7.973, 13.939], [4.79, 6.407, 16.383]]}, "notes_on_the_results": {"known_limit": "Where our DFT code holds a lanthanide's 4f shell in the core, it uses pslibrary's PAW files with an added f projector. That projector was set by agreement with VASP, so a repeat in VASP isn't wholly independent. "}, "run_times": ["melt and quench of 2 cells with the learned potential PET-MAD, 64 runs (164 atoms): 3,390 to 8,119 s each on 4 vCPUs (AMD EPYC).", "r²SCAN relaxation in our DFT code, 128 runs (164 atoms): 139 to 1,400 s each on 16 vCPUs (AMD EPYC, Intel Xeon).", "HSE06 single point in our DFT code, 4 runs (164 atoms): 642 to 1,086 s each on 16 vCPUs (AMD EPYC, Intel Xeon)."]}